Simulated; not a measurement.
{"formula": "RbLaMgTe3", "space_group": "Cmcm", "property": "band gap", "method": {"name": "HSE06, without phonons or spin–orbit coupling, but for the values that name the coupling", "program": "dft", "known_error": "In our tests on 150 semiconductors to which it gave 1 to 4 eV, HSE06 missed the measured gap by 0.3 eV on average, and was up to about 1 eV too narrow in ionic ones."}, "notes": ["The change that spin–orbit coupling makes to the gap is from HSE06 made self-consistent with it.", "In our tests on 16 gaps under 4 eV, HSE06 with the coupling was 0.2 eV narrower than measured on average, and it can be 1 eV narrower in an ionic crystal.", "Coordinates of k are in the reciprocal axes of the conventional cell."], "values": {"band_gap_eV": 2.49, "gap_type": "indirect", "valence_top_at": "Γ", "conduction_bottom_at": "zone-boundary point k = (0, 1, 0)", "least_direct_gap_eV": 2.61, "least_direct_gap_at": "zone-boundary point k = (0, 1, 0)", "band_gap_with_spin_orbit_eV": 2.24, "least_direct_gap_with_spin_orbit_eV": 2.36}, "structure": {"cell": {"a": 4.658, "b": 15.829, "c": 12.31}, "sites": [["Rb", "4c", 0, 0.2532, 0.25], ["La", "4a", 0, 0, 0], ["Mg", "4c", 0, 0.537, 0.25], ["Te", "4c", 0, 0.9329, 0.25], ["Te", "8f", 0, 0.3672, 0.5625]], "relaxed_in": "r²SCAN+rVV10", "starting_structure": "a calculated one from the Alexandria database"}, "ground_state": {"method": "r²SCAN+rVV10", "program": "dft", "energy_above_hull_meV_per_atom": 16, "band_gap_eV": 2.18, "band_gap_with_spin_orbit_eV": 1.97, "magnetic_order": "none"}, "run_times": {"this_property": ["HSE06 single point with band energies (12 atoms, 24 k-points, bands at 4 k-points): 23 s on 16 vCPUs (AMD EPYC).", "HSE06 single point (12 atoms, 12 k-points): 15 s on 16 vCPUs (Intel Xeon).", "HSE06+SOC single point (12 atoms, 12 k-points): 1.9 min on 16 vCPUs (Intel Xeon).", "Together these used 40 vCPU-minutes."]}}